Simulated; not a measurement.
{"formula": "Fe2V2O7", "space_group": "C2/m", "property": "band gap", "method": {"name": "HSE06, without phonons or spin–orbit coupling", "program": "dft", "known_error": "In our tests on 44 magnetic insulators of 3d metals, HSE06 missed the measured gap, mostly an edge of absorption, by 0.7 eV on average, and was usually too wide."}, "notes": ["Whether the gap is direct is judged in the zone of the magnetic cell, which is twice as large as the crystal's primitive cell and folds its bands.", "The remaining notes are on the crystal's structure and ground state.", "r²SCAN+U can choose the wrong magnetic order, or give one to a crystal that really has none."], "structure": {"cell": {"a": 6.408, "b": 8.749, "c": 4.922, "beta": 101.19}, "sites": [["Fe", "4g", 0, 0.3108, 0], ["V", "4i", 0.247, 0, 0.3979], ["O", "2c", 0, 0, 0.5], ["O", "4i", 0.4163, 0, 0.7199], ["O", "8j", 0.2367, 0.1638, 0.2062]], "relaxed_in": "r²SCAN+U (U = 2.5 eV on Fe and 1 eV on V)", "starting_structure": "a calculated one from the Open Quantum Materials Database"}, "values": {"band_gap_eV": 1.32, "gap_type": "indirect", "least_direct_gap_eV": 1.38, "sizes_of_the_largest_moments_within_atomic_spheres_μB": {"Fe": 3.46}}, "ground_state": {"method": "r²SCAN+U", "program": "dft", "energy_above_hull_meV_per_atom": 33, "band_gap_eV": 0.81, "magnetic_order": "antiferromagnetic"}, "run_times": {"this_property": ["HSE06 single point with band energies (22 atoms, 30 k-points, bands at 6 k-points, spin-polarised): 53 s on 16 vCPUs (AMD EPYC)."]}}